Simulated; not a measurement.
{"formula": "TiCl3", "space_group": "P-1", "property": "electric field gradients and quadrupole couplings", "method": {"name": "r²SCAN+U+rVV10 (U = 1.4 eV on Ti)", "program": "dft", "known_error": "In our tests on 74 crystals, none a known magnet or with a U, 83 quadrupole couplings lay typically 10% from the measured ones, but small ones can be far off, and in four salts with nearly degenerate d orbitals Fe's Mössbauer splittings were mostly 1.6 to 3 times too large."}, "notes": ["The gradients are for atoms at rest. Vzz is the tensor's principal value of largest size. A coupling is the size of eQVzz/h, for the isotope's tabulated quadrupole moment Q (Stone, IAEA, INDC(NDS)-0833, 2021). A site's number counts its element's sites in the structure's order.", "The gradients are those of the magnetic state, whose order, uneven filling of the orbitals or slight distortion can give a site a gradient or an asymmetry that the structure's symmetry forbids. Where it makes a site's atoms differ, the largest is given. An NQR line leaves out the hyperfine field of that order, which would split it.", "The remaining notes are on the crystal's structure and ground state.", "In our tests on five chlorides and bromides, the gap in r²SCAN with a U was up to 1.5 eV too narrow.", "r²SCAN+U+rVV10 can choose the wrong magnetic order, or give one to a crystal that really has none.", "A U can give moments to a compound with one d electron that really has none, as it does the metal SrVO₃, and VO₂, whose ions really pair.", "With a U, an order of the d orbitals can distort a crystal far more than it really does."], "caution": "The crystal's structure or ground state is in some doubt; see the notes after the results.", "structure": {"cell": {"a": 6.107, "b": 6.223, "c": 6.787, "alpha": 63.44, "beta": 63.83, "gamma": 60.64}, "sites": [["Ti", "2i", 0.1608, 0.178, 0.0005], ["Cl", "2i", 0.0631, 0.7744, 0.2369], ["Cl", "2i", 0.23, 0.5798, 0.7581], ["Cl", "2i", 0.4172, 0.0686, 0.2365]], "relaxed_in": "r²SCAN+U+rVV10 (U = 1.4 eV on Ti)", "starting_structure": "a measured one from the Crystallography Open Database"}, "values": {"sites": {"Ti": {"Vzz_1e21_V_per_m2": 6.54, "asymmetry": 0.0, "isotope": "49Ti", "quadrupole_coupling_size_MHz": 39.1, "highest_NQR_line_MHz": 8.37}, "Cl1": {"Vzz_1e21_V_per_m2": -8.01, "asymmetry": 0.33, "Vzz_axis": "at 89° to its shortest bond (to Ti)", "isotope": "35Cl", "quadrupole_coupling_size_MHz": 15.8, "highest_NQR_line_MHz": 8.05}, "Cl2": {"Vzz_1e21_V_per_m2": -5.69, "asymmetry": 0.55, "Vzz_axis": "at 89° to its shortest bond (to Ti)", "isotope": "35Cl", "quadrupole_coupling_size_MHz": 11.2, "highest_NQR_line_MHz": 5.89}, "Cl3": {"Vzz_1e21_V_per_m2": -8.01, "asymmetry": 0.33, "Vzz_axis": "at 89° to its shortest bond (to Ti)", "isotope": "35Cl", "quadrupole_coupling_size_MHz": 15.8, "highest_NQR_line_MHz": 8.06}}}, "ground_state": {"method": "r²SCAN+U+rVV10", "program": "dft", "energy_above_hull_meV_per_atom": 0, "magnetic_order": "antiferromagnetic"}, "notes_on_the_results": {"notes": ["By Löwdin's projections, Cl1's p orbital along the axis of Vzz holds 1.90 electrons, and the two across it 1.77 each on average; Cl2's p orbital along the axis of Vzz holds 1.87 electrons, and the two across it 1.78 each on average; Cl3's p orbital along the axis of Vzz holds 1.90 electrons, and the two across it 1.77 each on average. These counts move charge from anions to cations, so they compare only between sites with like neighbours, and to about 0.03 electron. In our tests an imbalance of under 0.2 electron followed the gradient poorly.", "The remaining notes are on the crystal's structure and ground state.", "The crystal's relaxation began in space group R-3 with 8 atoms in the primitive cell, and didn't keep that symmetry.", "The electrons with a U may settle in several states, and this is the lowest that a search found in this cell."]}, "run_times": {"this_property": ["r²SCAN+U+rVV10 single point with electric field gradients (16 atoms, 108 k-points, spin-polarised): 26 s on 16 vCPUs (AMD EPYC).", "r²SCAN+U+rVV10 single point (16 atoms, 108 k-points, spin-polarised): 31 s on 16 vCPUs (AMD EPYC).", "Together these used 15 vCPU-minutes."]}}